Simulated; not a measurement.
{"formula": "Se2Br2", "space_group": "P2_1/c", "property": "refractive index and optical absorption", "method": {"name": "r²SCAN+rVV10 by independent particles, moved to HSE06's gap, without excitons, local fields, phonons or spin–orbit coupling", "program": "dft", "known_error": "In our tests on three crystals of molecules or rare-gas atoms the refractive index was 6 to 9% too high, partly because their relaxed cells are denser than the measured ones."}, "notes": ["Local fields, which are strong in a molecule or a molecular ion, would lower the index most along its bonds, and can halve the birefringence.", "The onsets rest on HSE06's gap, which is too narrow in such crystals, and leave out excitons, which lower a real edge and so take back much of that error, or reverse it. In our two tests, that gap lay 0.3 and 0.4 eV above the measured edge of absorption.", "Coordinates of k are in the reciprocal axes of the conventional cell.", "The remaining notes are on the crystal's structure and ground state.", "A real form can lie above another if it is made at high pressure or temperature. DFT can also misrank two forms, as r²SCAN puts rutile above anatase, and hcp Co above bcc."], "caution": "Some of these results are doubtful; see the notes after them.", "values": {"refractive_index_at_long_wavelengths": 2.36, "electronic_permittivity": 5.57, "refractive_index_at_589_nm": 2.61, "refractive_index_at_589_nm_by_polarisation": {"along b": 2.35, "at 12° from c": 2.47, "at 18° from a": 2.96}, "birefringence_at_long_wavelengths": 0.437, "birefringence_at_589_nm": 0.611, "abbe_number": null, "onset_of_direct_absorption_at_1_per_μm_eV": 2.79, "onset_above_band_gap_eV": 0.27, "onset_of_direct_absorption_at_10_per_μm_eV": 2.89, "direct_absorption_at_589_nm_per_μm": 0, "efficiency_of_an_ideal_solar_cell_0.5_μm_thick_by_direct_absorption_percent": 6.6}, "structure": {"cell": {"a": 7.347, "b": 14.042, "c": 4.911, "beta": 95.43}, "sites": [["Se", "4e", 0.1063, 0.139, 0.4203], ["Se", "4e", 0.2938, 0.0441, 0.681], ["Br", "4e", 0.1678, 0.645, 0.8456], ["Br", "4e", 0.454, 0.1492, 0.0146]], "relaxed_in": "r²SCAN+rVV10", "starting_structure": "a measured one from the Crystallography Open Database"}, "ground_state": {"method": "r²SCAN+rVV10", "program": "dft", "energy_above_hull_meV_per_atom": 10, "magnetic_order": "none"}, "notes_on_the_results": {"notes": ["Every transition is moved up by 0.73 eV, which makes the least direct gap 2.76 eV, as in HSE06. The band gap in HSE06 is 2.53 eV, and without phonons nothing is absorbed between the two.", "The transition across r²SCAN+rVV10's least direct gap, at a point near k = (0.04, 0.08, −0.45), is weak: its Kane energy 2|p|²/m is 0.04 eV, as a mean over polarisations. The first transition at that point whose mean Kane energy is 1 eV or more lies 1.67 eV higher.", "The polarisations' onsets lie close together: their spread, from where one reaches 1 per μm to where all do, is 0.05 eV.", "Up to 10 eV, the mean ε₂, smoothed by 0.1 eV, has 6 peaks, of which the lowest in energy and the most prominent are 8.3 at 3.5 eV, 7.6 at 5.0 eV, 5.6 at 5.8 eV and 4.3 at 8.1 eV.", "The mean index rises by 0.2978 from 656 to 486 nm, for an Abbe number of 5.4, which doesn't count, since with phonons the crystal would absorb some of that light across its indirect gap.", "Sunlight (AM1.5G) offers 5.9 mA/cm² above the band gap of 2.53 eV, of which a film 500 nm thick on a mirror, with no reflection at its front, absorbs 3.2 by direct transitions. With only the radiative loss of a perfect absorber with that gap, a film's efficiency would be 6.6%.", "The remaining notes are on the crystal's structure and ground state.", "Another structure of this formula, a measured one (COD 7222752) in space group Aea2, lies 9 meV per atom below the crystal.", "In our tests on crystals of molecules, so narrow a gap in r²SCAN+rVV10 was typically 25 to 40% narrower than HSE06's, which may itself be too narrow."]}, "run_times": {"this_property": ["HSE06 single point with band energies (16 atoms, 20 k-points, bands at 9 k-points): 49 s on 32 vCPUs (Intel Xeon).", "r²SCAN+rVV10 single point with independent-particle optics (16 atoms, 30 k-points, 180 bands, k·p interpolation between the k-points): 2.5 min on 4 vCPUs (Intel Xeon).", "r²SCAN+rVV10 single point with independent-particle optics (16 atoms, 30 k-points, 1 k-point for the optics, 31 empty bands): 77 s on 4 vCPUs (Intel Xeon).", "Together these used 41 vCPU-minutes."]}}